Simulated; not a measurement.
{"series": "The residual resistivity of Ru2Al3 (Os2Al3 type) with defects, about 3 for each 100 of all the crystal's sites", "what_changes": "the defect", "about": "These values are gathered from the members' own records, and the series may have further members that aren't given here. A pair of members is compared in the methods that have both. The methods disagree on it if two put it in opposite orders, each by more than any stated margin, and it's otherwise too close to tell if one is within that margin. Signs are counted likewise. A percentage is null where the mean size is within the margin. Agreement between methods doesn't show that they're right.", "quantities": [{"quantity": "the residual resistivity, in µΩ·cm", "methods_and_checks": [{"for": ["Al on sites of Ru", "Ru on sites of Al", "vacancies on sites of Al", "vacancies on sites of Ru"], "about": "The Kubo–Greenwood formula on plane-wave DFT in VASP, with our own extrapolation from an added scattering rate η to none, in three random supercells of about 200 sites, with their atoms at rest after relaxations by a learned potential and then PBEsol. The cells' scatter leaves a value unsure by several per cent or more, in all the methods alike, so close members' order is unsure. We didn't calculate whether a crystal would hold so much disorder. We compared about 680 of our results with about 3 defects for each 100 sites, in PBEsol, with the dilute limit by another method and program, which they needn't match exactly. In hosts with ample carriers, about 530 defects with no spin gave a median of 0.99 times that limit, with four fifths between 0.78 and 1.22 times, and all between 0.3 and 2.5. Another 70 weak scatterers, whose limit is under 5 µΩ·cm, gave 0.8 to 2.3 times, and 34 that were run with spin 0.2 to 1.9. In semimetals and other hosts with few carriers, 46 gave 0.1 to 3.3 times. That leaves out the cases that we call unresolved and ten whose guests lay in another place, and no larger amount was compared. The functionals share these errors, so their spread is no bound on them. This method narrowly passed its lab check on crystals. r²SCAN (or PBEsol, for three with moments) was off by a factor of 1.32 on average, where our limit for passing is 1.35, against the measured residual resistivities of 21 crystals with 2 to 26% of vacancies or solutes. It gave 0.6 to 1.3 times the measured value, but 3.5 times for one nitride whose perfect crystal is unstable. It put in the right order all ten pairs that differ only in amount, and whose measured values differ by over 20%. None had interstitials or exchanged atoms, and none was of NiAl, TiN, Ru, Mo, Rh or Ir."}, {"for": ["O between the sites"], "about": "The Kubo–Greenwood formula on plane-wave DFT in VASP, with our own extrapolation from an added scattering rate η to none, in three random supercells of about 200 sites, with their atoms at rest after relaxations by a learned potential and then PBEsol. That potential alone chose the place between the sites. The cells' scatter leaves a value unsure by several per cent or more, in all the methods alike, so close members' order is unsure. We didn't calculate whether a crystal would hold so much disorder. We compared about 680 of our results with about 3 defects for each 100 sites, in PBEsol, with the dilute limit by another method and program, which they needn't match exactly. In hosts with ample carriers, about 530 defects with no spin gave a median of 0.99 times that limit, with four fifths between 0.78 and 1.22 times, and all between 0.3 and 2.5. Another 70 weak scatterers, whose limit is under 5 µΩ·cm, gave 0.8 to 2.3 times, and 34 that were run with spin 0.2 to 1.9. In semimetals and other hosts with few carriers, 46 gave 0.1 to 3.3 times. That leaves out the cases that we call unresolved and ten whose guests lay in another place, and no larger amount was compared. The functionals share these errors, so their spread is no bound on them. This method narrowly passed its lab check on crystals. r²SCAN (or PBEsol, for three with moments) was off by a factor of 1.32 on average, where our limit for passing is 1.35, against the measured residual resistivities of 21 crystals with 2 to 26% of vacancies or solutes. It gave 0.6 to 1.3 times the measured value, but 3.5 times for one nitride whose perfect crystal is unstable. It put in the right order all ten pairs that differ only in amount, and whose measured values differ by over 20%. None had interstitials or exchanged atoms, and none was of NiAl, TiN, Ru, Mo, Rh or Ir."}], "members": [{"member": "Al on sites of Ru", "note": "In r²SCAN, PBEsol and LDA the cells differ so much that the value is over 15% unsure.", "r²SCAN": 101.0, "PBEsol": 101.0, "LDA": 101.0}, {"member": "O between the sites", "note": "In r²SCAN, PBEsol and LDA a higher range of η moves the value by over 20%.", "r²SCAN": 45.6, "PBEsol": 51.6, "LDA": 51.8}, {"member": "Ru on sites of Al", "note": "In PBEsol, r²SCAN and LDA the cells differ so much that the value is over 15% unsure. Its moments began parallel, and its electrons' spins never flip. Unaligned moments or spin–orbit coupling could raise the value. r²SCAN tends to overestimate metals' moments. ", "PBEsol": 117.0, "r²SCAN": 114.0, "LDA": 117.0}, {"member": "vacancies on sites of Al", "note": "In r²SCAN the cells differ so much that the value is over 15% unsure.", "r²SCAN": 55.5, "PBEsol": 49.9, "LDA": 49.1}, {"member": "vacancies on sites of Ru", "r²SCAN": 67.2, "PBEsol": 64.8, "LDA": 64.9}], "agreement": {"margin": 2.0, "all methods": {"on_each_member's_sign": {"agree": 5, "disagree": 0}, "on_each_pair's_order": {"agree": 9, "disagree": 1}}, "PBEsol against r²SCAN": {"on_each_member's_sign": {"agree": 5, "disagree": 0}, "on_each_pair's_order": {"agree": 9, "disagree": 0, "too_close_to_tell": 1}, "mean_difference": 0.2, "mean_absolute_difference_as_percent_of_the_mean_size": 4.4, "mean_absolute_difference_in_changes_between_members_as_percent_of_their_mean_size": 15.7}, "LDA against r²SCAN": {"on_each_member's_sign": {"agree": 5, "disagree": 0}, "on_each_pair's_order": {"agree": 9, "disagree": 1}, "mean_difference": 0.1, "mean_absolute_difference_as_percent_of_the_mean_size": 4.7, "mean_absolute_difference_in_changes_between_members_as_percent_of_their_mean_size": 16.7}}}]}